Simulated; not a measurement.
{"formula": "ScIn2AlO6", "space_group": "R3", "property": "piezoelectric response", "method": {"name": "r²SCAN, from the Berry phases and stresses of strained cells, the Born charges and the vibrations at Γ, at 0 K", "program": "dft", "known_error": "In our tests of r²SCAN on three crystals like wurtzite, d₃₃ was 2 to 20% from the measured one, and a soft crystal's coefficients, or those whose electrons' and atoms' parts largely cancel, can be much further off."}, "notes": ["The coefficients are the independent ones of one domain, in Voigt's notation, with x along a and y in the plane of a and b. e is for a held strain, and d for a free crystal. Both change sign in the inverted crystal.", "The remaining notes are on the crystal's structure and ground state.", "The gap in r²SCAN is typically 20 to 30% too narrow, by our tests."], "caution": "Some of these results are doubtful; see the notes after them.", "values": {"largest_longitudinal_e_C_per_m2": 1.55, "largest_longitudinal_d_pC_per_N": 6.4, "largest_shear_d_pC_per_N": 5.3, "size_of_hydrostatic_d_pC_per_N": 5.0, "largest_longitudinal_g_mV_m_per_N": 41.8, "largest_thickness_coupling_k2_percent": 5.9, "largest_shear_thickness_coupling_k2_percent": 2.2, "largest_clamped_film_e31f_C_per_m2": 0.29, "largest_harvesting_figure_GPa": 0.63, "e_C_per_m2": {"e11": -0.01, "e14": -0.09, "e15": -0.28, "e22": -0.02, "e31": -0.37, "e33": -1.55}, "d_pC_per_N": {"d11": 0.2, "d14": -1.0, "d15": -3.2, "d22": -0.2, "d31": 0.7, "d33": -6.4}, "elastic_constants_GPa": {"C11": 349, "C12": 160, "C13": 114, "C33": 265, "C44": 89.3, "C14": 9.9, "C15": 12.6}}, "structure": {"cell": {"a": 5.272, "c": 13.995}, "sites": [["Sc", "3a", 0, 0, 0], ["In", "3a", 0, 0, 0.2148], ["In", "3a", 0, 0, 0.7201], ["Al", "3a", 0, 0, 0.5057], ["O", "9b", 0.0264, 0.7275, 0.5977], ["O", "9b", 0.0462, 0.3337, 0.1044]], "relaxed_in": "r²SCAN", "starting_structure": "a calculated one from the Alexandria database"}, "ground_state": {"method": "r²SCAN", "program": "dft", "energy_above_hull_meV_per_atom": 64, "magnetic_order": "none"}, "notes_on_the_results": {"notes": ["The longitudinal e is largest in size along c, at −1.55 C/m². Of that, +0.04 comes from the electrons with the atoms held, and −1.59 from the atoms' shifts, to which the vibration at 209 cm⁻¹ (41% In, 37% O and 13% Sc, by kinetic energy) gives −1.43.", "A plate's most nearly longitudinal thickness vibration has a coupling k² of up to 5.9%, with the plate's normal along c. Along it, the static permittivity with the cell held is 16.4, and the stiffness against stretching is 265 GPa. A shear thickness vibration's k² is up to 2.2%, with the normal along (x, y, z) = (0.64, 0.24, 0.73). Its motion is along (x, y, z) = (−0.64, −0.13, 0.76), with an e of 0.52 C/m² in size and a stiffness at zero field of 94.2 GPa. The static permittivity along that normal is 14.8.", "In a film that its substrate holds in the plane, the transverse coefficient e₃₁,f, which is the charge on its faces for a stretch in the plane, is up to 0.29 C/m² in size, with the film's normal along c. With that normal, e₃₁,f is +0.29 C/m² for any stretch in the plane. Of the +0.29, −0.07 comes from the electrons with the atoms held, and +0.36 from the atoms' shifts, to which the vibration at 209 cm⁻¹ (41% In, 37% O and 13% Sc, by kinetic energy) gives +0.66. The harvesting figure e₃₁,f²/ε is up to 0.63 GPa, with the normal along (x, y, z) = (0.88, 0.00, 0.47), where e₃₁,f is 0.28 C/m² in size and the film's relative permittivity is 14.1.", "In size, the largest longitudinal d is 6.4 pC/N, along c. The largest voltage coefficient g of a plate with electrodes on its faces, which is d over the free crystal's permittivity, both along its normal, is 41.8 mV m/N, along c. The largest shear coefficient of any cut is 5.3 pC/N in size, with the field along (x, y, z) = (0.66, 0.21, 0.72), and the shear in a plane that contains the field. The hydrostatic coefficient, which is the polarisation that an equal pressure on all sides gives, is 5.0 pC/N in size. For a field along the polar axis, in whichever sense gives the larger result, the least of the three principal strain coefficients is −0.7 pC/N. That is no further from zero than its error of 0.8 pC/N, so its sign isn't settled."]}, "run_times": {"this_property": ["r²SCAN DFPT Γ-point phonons, permittivity and Born charges with their ground state (10 atoms, 98 k-points, further k-points of its own for the field's response): 29 s on 16 vCPUs (Intel Xeon).", "r²SCAN single point with Berry-phase polarisation, 5 runs (10 atoms, 5×5×5 k-mesh): 16 to 30 s each on 4 vCPUs (Intel Xeon), summing to 1.9 min.", "Together these used 15 vCPU-minutes."]}}